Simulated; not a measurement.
{"formula": "Ti5Ta5P6", "space_group": "Amm2", "property": "optical response and colour of a metal", "method": {"name": "r²SCAN", "program": "dft", "known_error": "In our tests on 21 metals, its reflectance near 633 nm missed the measured one by 4 percentage points in the median, but by 19 to 28 in copper, TiN and AuAl₂, and in an earlier test by 38 in VN."}, "notes": ["The spectrum is that of independent particles, without local fields or spin–orbit coupling. The free electrons' damping isn't calculated, but taken as 0.1 eV. The transitions between bands are smeared by 0.1 eV, and their lifetimes, which would smooth peaks and dips, are left out.", "A reflectance is a flat surface's at normal incidence, and the colour is that of its mirror reflection in daylight. They and ε are means over polarisations. The film is free-standing and has that mean ε, and the sunlight is AM1.5G. The sphere is far smaller than the wavelength, and a value for a range is a mean over photon energy.", "The lowest plasmon is taken as the first energy at which ε₁ rises through zero with an ε₂ under 2, or under 5 if that zero is sharp. The strongest peak of energy loss can lie far higher. Over 8 eV ε₁ often grazes zero, so the plasmon can be many eV wide, and another zero could have counted. Its energy hasn't been tested against measurement."], "values": {"unscreened_plasma_energy_of_free_electrons_eV": 1.99, "least_unscreened_plasma_energy_over_polarisations_eV": 1.87, "polarisation_of_plasmon_and_onset": "along a", "lowest_plasmon_eV": 21.47, "interband_onset_eV": null, "reflectance_percent": {"450 nm": 52, "550 nm": 55, "633 nm": 58, "650 nm": 58}, "permittivity_at_633_nm": {"ε1": 0.58, "ε2": 27}, "interband_ε2": {"0.5 eV": 84, "0.75 eV": 58, "1 eV": 49, "1.25 eV": 40, "1.5 eV": 31, "2 eV": 26, "3 eV": 18, "5 eV": 11}, "colour_CIELAB": {"L*": 79, "a*": 1, "b*": 3, "C*": 3}, "sunlight_absorbed_by_an_opaque_piece_percent": 41, "daylight_through_a_10_nm_film_percent": 19, "width_of_hyperbolic_range_eV": 0.0, "absorption_of_a_small_sphere_in_water_um2_per_um3": {"400 to 700 nm": 12, "700 to 1350 nm": 4.0}, "mean_interband_ε2_from_800_to_2500_nm": 50}, "structure": {"cell": {"a": 5.078, "b": 12.621, "c": 7.253}, "sites": [["Ti", "2a", 0, 0, 0], ["Ti", "8f", 0.2488, 0.1664, 0.2487], ["Ta", "2b", 0.5, 0, 0.5022], ["Ta", "4d", 0, 0.1274, 0.6204], ["Ta", "4e", 0.5, 0.1242, 0.8737], ["P", "2a", 0, 0, 0.3541], ["P", "2b", 0.5, 0, 0.1432], ["P", "4d", 0, 0.1936, 0.945], ["P", "4e", 0.5, 0.1981, 0.5506]], "relaxed_in": "r²SCAN", "starting_structure": "a calculated one from the Alexandria database"}, "ground_state": {"method": "r²SCAN", "program": "dft", "energy_above_hull_meV_per_atom": 81, "magnetic_order": "none"}, "notes_on_the_results": {"notes": ["The free electrons' plasma energy is 1.99 eV (2.2 along a, 1.9 along b and 1.9 along c). The plasmon is given for light polarised along a, where the crystal conducts best. That polarisation's ε₁ first rises through zero at 0.28 eV, but with an ε₂ of 137 that is too damped to count as a plasmon. The lowest zero that is sharp, or has little loss, is the plasmon at 21.47 eV.", "For light polarised along a, the ε₂ of the transitions between bands is already over 1 at 0.3 eV, the lowest energy that is looked at, so no onset is given. A clear window, in which it stays under 1 just above the plasmon, is looked for only where the plasmon lies under 5 eV.", "At 633 nm, by axis, ε is 3.9 + 29i along a, −1.2 + 26i along b and −0.98 + 26i along c.", "The absorption of a small sphere of it in water has no strong, clear peak between 0.5 and 5 eV, but rises to 39 μm² per μm³ by 5 eV. The sphere's plasmon needs ε₁ near −3.5 and a small ε₂.", "From 4.03 eV to 6.93 eV, ε₁ is negative for one polarisation and positive for another, and that is the widest of several such stretches. But to count as hyperbolic it has to be larger in size than ε₂ in both, and no such range is 0.05 eV wide. Within that stretch it comes nearest at 5.72 eV, where ε is −3.2 + 11i along a, 3.1 + 10i along b and 3.3 + 11i along c."]}, "run_times": {"this_property": ["r²SCAN single point with independent-particle optics (16 atoms, 280 k-points, 140-point k-mesh for the optics, 201 bands, k·p interpolation between the k-points): 44 s on 16 vCPUs (AMD EPYC)."]}}